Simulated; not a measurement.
{"material": "amorphous SiO₂/largely crystalline HfO₂ with an oxide layer of 50% Dy and 50% V", "family": "dipole layers between amorphous silica and largely crystalline hafnia", "design": {"dopant": "Dy", "codopant": "V", "share": 50}, "added_cations_1e14_per_cm2": {"Dy": 3.63, "V": 3.63}, "method": "Learned potentials made this structure. NEP89 quenched the two films, and PET-MAD relaxed them, and then, with every mass set to 25 u, melted the middle of the stack at 5000 K, held it at 3200 K for 4.5 ps, cooled it to 1400 K in 9 ps and then to 100 K, and relaxed it. r²SCAN in our DFT code at 500 eV (PAW, Γ point, dipole correction) then relaxed it for up to 12 steps, towards 0.12 eV/Å. Atoms tagged 0 stayed where the potentials put them, and those tagged 2 moved as one body. The undoped stacks' and crystalline oxides' values were calculated beforehand in our DFT code, with the same PAW files. A threshold shift is the vacuum step of a blank, which is the same stack with a layer of HfO₂, less this stack's. The learned potential is poor for open 4f shells, so it melted Y in place of Dy, and only the DFT relaxation tells the two apart. There Dy is trivalent, with its 4f electrons held in the core, so their levels are left out of the gap.", "check_against_measurements": "This method missed its check: for six elements, differences between mean shifts were 0.32 V off, where 0.25 was allowed and predicting no change gives 0.44. That supports a large change's direction, and not its size. The other quantities are unchecked. Measured with Dy alone, in other stacks: about −0.25 V from a 1 nm cap, of which an unknown share reached the interface (Van Elshocht et al., Journal of Vacuum Science and Technology B 27, 209, 2009). No measured shift was compared for V.", "limits": "There is no silicon channel, gate metal or fixed charge, and the layer was put at the interface by hand. The potentials have no explicit long-range electrostatics. PET-MAD's energies favour large dipoles more than r²SCAN's do, so it probably exaggerates differences between layers. The slab's free faces can set its gap. The melt's height is fixed by an assumed volume for each oxide, which the added thickness mostly repeats.", "note": "This is one small glass. Its step scatters from glass to glass by 0.6 to 1.2 V, depending on the layer, so only the mean of many is a prediction. A state's shares are as our DFT code divides it among the atoms, and another division would give other shares.", "caution": "Some of these results are doubtful; see the notes after them.", "zero_of_the_shifts": "The blank only adds HfO₂ to HfO₂, which should shift nothing, yet its vacuum step lies 0.26 ± 0.05 V from that of the stack with no layer, for an unknown cause. So the zero of these shifts is unsure by about that much, and those from the blank were mostly more negative than the measured ones.", "threshold_shift_of_all_cells_V": {"mean": -0.297, "standard_error": 0.083, "cells": 126, "mean_from_the_stack_with_no_layer": -0.037}, "r2SCAN": {"vacuum_step_hafnia_less_silica_eV": -1.04, "slab_gap_eV": 2.371, "highest_filled_state_shares": {"O": 0.95, "Si": 0.03, "Hf": 0.0, "V": 0.0, "Dy": 0.02}, "lowest_empty_state_shares": {"O": 0.27, "Si": 0.0, "Hf": 0.03, "V": 0.69, "Dy": 0.0}, "threshold_shift_V": -0.587, "largest_force_left_eV_per_angstrom": 0.097, "dopants": {"Dy": {"effective_coordination_number": 5.09, "oxygen_bond_angstrom": 2.244, "share_of_its_oxygens_on_Si": 0.47, "share_of_its_oxygens_on_Hf": 0.37}, "V": {"effective_coordination_number": 3.82, "oxygen_bond_angstrom": 1.713, "share_of_its_oxygens_on_Si": 0.19, "share_of_its_oxygens_on_Hf": 0.69}}, "Si_O_Si_bridges": 42, "oxygens_on_one_Si": 12, "O_O_bonds": 0}, "structure_from_the_learned_potentials": {"cell_angstrom": [10.5, 10.5, 30.0], "elements": "O O O Si O Si Si Si O O O O O O Si O Si Si O O O O O O Si O Si O O Si Si Si O Si O O O Si Si O O O O O O O O Si O O O Si O Si O O O O O O Si O Si O Si O Si O Si O Si O O O O O O O Hf O O O O O O Hf Hf Hf O Hf O Hf O O Hf O O O O O O O O O O Hf O O Hf O O O O Hf O Hf Hf O O O O Hf O Hf O O Hf O O O Hf Hf O O Hf Hf Hf Hf O Hf Hf O O Hf O O O V V O O Dy O V V O Dy O O O O O O Dy O O Dy O", "tags": "101000111111111001111000110001010101111100111011101011100000001001110000112112112122122211111222121211211222112211112222212112211111212222212221111111111111111111111111", "positions_angstrom": [[5.653, 7.638, 11.632], [4.009, 0.845, 5.977], [3.079, 1.377, 13.48], [4.506, 9.771, 6.092], [3.148, 3.468, 6.444], [2.521, 4.906, 7.04], [3.149, 4.815, 9.948], [8.903, 3.01, 9.479], [5.196, 2.582, 10.949], [9.799, 4.846, 12.619], [7.508, 1.297, 14.596], [9.312, 10.474, 12.819], [3.352, 7.699, 10.459], [4.081, 2.985, 16.296], [6.667, 3.136, 11.396], [4.399, 2.02, 8.337], [7.486, 9.611, 6.283], [4.026, 2.108, 9.95], [4.637, 10.002, 12.462], [3.311, 0.84, 10.686], [8.983, 9.032, 10.396], [7.993, 0.663, 6.142], [10.472, 0.589, 6.526], [8.596, 8.468, 5.869], [5.769, 9.283, 11.596], [8.94, 7.733, 12.703], [9.773, 7.464, 6.424], [3.448, 8.718, 5.38], [9.188, 4.302, 8.554], [3.296, 0.371, 12.239], [3.411, 1.947, 7.039], [8.366, 7.186, 16.78], [0.634, 7.739, 5.535], [10.357, 3.407, 12.286], [2.069, 1.305, 7.697], [1.983, 9.89, 12.446], [1.373, 3.111, 12.738], [8.691, 9.125, 12.024], [1.906, 7.127, 10.981], [7.396, 1.811, 12.037], [2.666, 6.396, 6.332], [0.243, 10.16, 8.922], [1.668, 7.271, 12.578], [2.894, 3.26, 10.106], [1.886, 5.55, 10.636], [9.349, 5.873, 6.352], [5.749, 9.79, 10.051], [1.865, 8.606, 13.452], [0.772, 7.92, 10.241], [8.902, 1.745, 8.42], [7.407, 3.294, 9.969], [9.834, 4.478, 7.065], [4.544, 5.409, 10.588], [8.354, 1.29, 13.192], [9.925, 2.888, 10.761], [1.863, 9.152, 7.22], [10.144, 7.732, 8.001], [6.03, 9.548, 5.51], [9.42, 3.087, 6.26], [0.948, 4.583, 7.214], [9.185, 1.55, 6.82], [3.348, 5.159, 8.398], [4.83, 6.988, 10.384], [7.209, 9.273, 7.846], [2.166, 7.961, 6.106], [7.155, 9.605, 12.28], [10.204, 8.698, 9.353], [6.933, 4.111, 18.917], [1.078, 0.036, 7.582], [4.611, 9.432, 7.689], [5.838, 8.989, 8.644], [5.655, 7.423, 9.032], [3.108, 8.084, 20.203], [3.27, 4.963, 17.885], [1.698, 4.256, 24.567], [8.095, 6.373, 15.47], [8.926, 9.762, 19.163], [4.137, 0.747, 24.617], [7.472, 9.274, 20.6], [8.265, 7.529, 20.596], [1.734, 2.51, 22.611], [6.279, 9.232, 18.956], [1.697, 0.756, 24.564], [6.95, 7.751, 24.568], [0.591, 0.773, 20.964], [5.575, 4.25, 23.094], [0.327, 4.253, 23.092], [8.243, 5.999, 24.192], [2.969, 4.123, 20.545], [6.402, 2.564, 20.277], [7.363, 0.702, 17.434], [3.05, 5.879, 19.684], [8.959, 5.242, 20.142], [4.14, 4.249, 24.618], [5.575, 0.748, 23.095], [9.388, 0.752, 24.62], [2.128, 0.23, 16.206], [1.736, 9.501, 22.61], [9.945, 0.037, 16.546], [9.391, 4.251, 24.617], [3.709, 5.651, 14.924], [0.324, 7.899, 20.926], [9.706, 2.504, 22.802], [4.099, 10.068, 18.133], [7.939, 6.637, 18.248], [8.241, 9.499, 24.193], [9.711, 9.504, 22.804], [4.458, 2.499, 22.804], [4.515, 9.504, 20.099], [7.707, 8.765, 16.657], [6.985, 6.002, 22.608], [9.709, 6.002, 22.798], [3.097, 0.429, 20.491], [5.749, 9.572, 17.038], [5.78, 7.974, 20.985], [9.928, 7.02, 19.332], [8.24, 2.501, 24.195], [4.46, 9.498, 22.802], [6.986, 9.496, 22.611], [6.95, 4.253, 24.564], [1.699, 7.75, 24.561], [3.416, 1.338, 17.263], [1.736, 5.998, 22.605], [5.206, 4.14, 17.775], [0.328, 3.473, 20.542], [4.46, 5.999, 22.802], [0.324, 0.755, 23.094], [5.902, 0.55, 20.889], [2.038, 2.251, 18.454], [5.878, 4.3, 21.081], [1.463, 9.518, 20.473], [2.076, 2.309, 20.518], [9.391, 7.749, 24.614], [5.339, 2.792, 13.983], [0.327, 7.75, 23.089], [5.578, 7.748, 23.095], [2.991, 5.998, 24.19], [2.99, 2.5, 24.193], [4.14, 7.748, 24.618], [6.853, 5.93, 20.148], [2.991, 9.498, 24.192], [6.983, 2.499, 22.612], [6.947, 0.75, 24.564], [1.017, 9.078, 16.648], [1.514, 2.975, 15.494], [9.79, 3.601, 18.04], [9.932, 7.615, 17.181], [6.068, 2.166, 15.295], [9.365, 3.603, 19.648], [4.922, 2.429, 18.784], [1.077, 5.919, 18.998], [1.353, 4.061, 17.376], [3.312, 8.339, 14.202], [3.638, 7.224, 15.496], [8.608, 10.143, 17.514], [6.79, 4.433, 12.312], [8.123, 5.866, 13.31], [5.145, 0.679, 15.999], [5.06, 7.845, 16.274], [0.789, 9.036, 14.555], [2.286, 7.441, 16.496], [5.101, 5.952, 19.113], [6.559, 3.464, 16.268], [0.966, 1.193, 14.318], [8.365, 2.245, 20.096], [1.03, 9.145, 18.6], [3.153, 3.535, 14.137], [9.605, 2.337, 13.416]]}, "structure_after_r2SCAN": {"cell_angstrom": [10.5, 10.5, 30.0], "elements": "O O O Si O Si Si Si O O O O O O Si O Si Si O O O O O O Si O Si O O Si Si Si O Si O O O Si Si O O O O O O O O Si O O O Si O Si O O O O O O Si O Si O Si O Si O Si O Si O O O O O O O Hf O O O O O O Hf Hf Hf O Hf O Hf O O Hf O O O O O O O O O O Hf O O Hf O O O O Hf O Hf Hf O O O O Hf O Hf O O Hf O O O Hf Hf O O Hf Hf Hf Hf O Hf Hf O O Hf O O O V V O O Dy O V V O Dy O O O O O O Dy O O Dy O", "tags": "101000111111111001111000110001010101111100111011101011100000001001110000112112112122122211111222121211211222112211112222212112211111212222212221111111111111111111111111", "positions_angstrom": [[5.666, 7.574, 11.605], [4.009, 0.845, 5.977], [3.022, 1.111, 13.419], [4.506, 9.771, 6.092], [3.148, 3.468, 6.444], [2.521, 4.906, 7.04], [3.173, 4.751, 9.93], [8.92, 2.999, 9.468], [5.247, 2.433, 10.936], [9.917, 4.719, 12.557], [7.616, 1.063, 14.477], [9.432, 10.343, 12.733], [3.345, 7.615, 10.416], [4.238, 2.553, 16.093], [6.711, 2.999, 11.381], [4.399, 2.02, 8.337], [7.486, 9.611, 6.283], [4.052, 2.027, 9.946], [4.719, 9.939, 12.435], [3.33, 0.734, 10.622], [8.973, 8.959, 10.353], [7.993, 0.663, 6.142], [10.472, 0.589, 6.526], [8.596, 8.468, 5.869], [5.849, 9.208, 11.588], [9.045, 7.606, 12.641], [9.773, 7.464, 6.424], [3.448, 8.718, 5.38], [9.188, 4.302, 8.554], [3.32, 0.178, 12.148], [3.411, 1.947, 7.039], [8.579, 6.798, 16.64], [0.634, 7.739, 5.535], [10.46, 3.275, 12.22], [2.069, 1.305, 7.697], [2.072, 9.618, 12.277], [1.477, 2.973, 12.615], [8.761, 8.998, 11.988], [1.893, 7.019, 10.893], [7.51, 1.668, 11.922], [2.666, 6.396, 6.332], [0.243, 10.16, 8.922], [1.671, 7.037, 12.493], [2.953, 3.199, 10.131], [1.848, 5.459, 10.506], [9.349, 5.873, 6.352], [5.821, 9.769, 10.06], [1.946, 8.375, 13.324], [0.789, 7.902, 10.215], [8.902, 1.745, 8.42], [7.427, 3.285, 9.962], [9.834, 4.478, 7.065], [4.556, 5.353, 10.582], [8.46, 1.153, 13.087], [9.976, 2.806, 10.7], [1.863, 9.152, 7.22], [10.144, 7.732, 8.001], [6.03, 9.548, 5.51], [9.42, 3.087, 6.26], [0.948, 4.583, 7.214], [9.185, 1.55, 6.82], [3.348, 5.159, 8.398], [4.833, 6.936, 10.364], [7.209, 9.273, 7.846], [2.166, 7.961, 6.106], [7.233, 9.471, 12.305], [10.218, 8.688, 9.339], [7.119, 3.627, 18.727], [1.078, 0.036, 7.582], [4.611, 9.432, 7.689], [5.838, 8.989, 8.644], [5.655, 7.423, 9.032], [3.294, 7.6, 19.971], [3.439, 4.52, 17.689], [1.887, 3.749, 24.36], [8.303, 5.986, 15.333], [9.117, 9.308, 18.999], [4.326, 0.24, 24.41], [7.65, 8.779, 20.398], [8.46, 7.039, 20.433], [1.922, 2.002, 22.403], [6.472, 8.749, 18.734], [1.886, 0.249, 24.356], [7.139, 7.244, 24.36], [0.791, 0.285, 20.768], [5.764, 3.743, 22.886], [0.516, 3.746, 22.884], [8.432, 5.492, 23.984], [3.142, 3.647, 20.339], [6.576, 2.069, 20.063], [7.533, 0.304, 17.289], [3.23, 5.414, 19.495], [9.143, 4.739, 19.928], [4.329, 3.742, 24.41], [5.763, 0.241, 22.887], [9.577, 0.245, 24.412], [2.272, -0.113, 16.054], [1.924, 8.994, 22.402], [10.12, -0.293, 16.408], [9.58, 3.744, 24.41], [3.845, 5.372, 14.672], [0.522, 7.411, 20.718], [9.895, 1.997, 22.594], [4.299, 9.6, 17.896], [8.128, 6.21, 18.079], [8.43, 8.992, 23.986], [9.9, 8.997, 22.596], [4.647, 1.992, 22.597], [4.707, 9.016, 19.854], [7.938, 8.376, 16.491], [7.174, 5.494, 22.401], [9.898, 5.494, 22.591], [3.3, -0.052, 20.265], [5.972, 9.186, 16.821], [5.968, 7.486, 20.766], [10.098, 6.527, 19.16], [8.429, 1.994, 23.987], [4.649, 8.991, 22.594], [7.175, 8.988, 22.403], [7.138, 3.746, 24.357], [1.888, 7.243, 24.354], [3.624, 0.907, 17.1], [1.925, 5.491, 22.398], [5.371, 3.714, 17.606], [0.505, 2.961, 20.294], [4.649, 5.492, 22.594], [0.513, 0.248, 22.887], [6.093, 0.045, 20.678], [2.229, 1.808, 18.266], [6.06, 3.795, 20.879], [1.661, 9.035, 20.286], [2.266, 1.817, 20.315], [9.58, 7.242, 24.406], [5.379, 2.415, 13.77], [0.516, 7.243, 22.882], [5.767, 7.241, 22.887], [3.18, 5.491, 23.982], [3.179, 1.993, 23.985], [4.329, 7.241, 24.41], [7.046, 5.439, 19.978], [3.18, 8.99, 23.984], [7.172, 1.992, 22.404], [7.136, 0.243, 24.357], [1.209, 8.712, 16.485], [1.611, 2.672, 15.356], [9.921, 3.043, 17.826], [10.145, 7.204, 17.032], [6.112, 1.866, 15.114], [9.521, 3.086, 19.431], [5.093, 1.959, 18.58], [1.252, 5.449, 18.811], [1.487, 3.622, 17.266], [3.41, 8.09, 14.025], [3.825, 6.932, 15.259], [8.799, 9.76, 17.368], [6.815, 4.26, 12.34], [8.22, 5.708, 13.19], [5.338, 0.296, 15.813], [5.307, 7.49, 15.956], [0.87, 8.811, 14.415], [2.536, 7.135, 16.344], [5.288, 5.47, 18.942], [6.639, 3.202, 16.03], [0.98, 0.902, 14.272], [8.537, 1.726, 19.886], [1.227, 8.796, 18.41], [3.218, 3.251, 13.995], [9.702, 2.201, 13.333]]}, "notes_on_the_results": {"known_limit": "Where our DFT code holds a lanthanide's 4f shell in the core, it uses pslibrary's PAW files with an added f projector. That projector was set by agreement with VASP, so a repeat in VASP isn't wholly independent. "}, "run_times": ["melt and quench of 2 cells with the learned potential PET-MAD, 64 runs (168 atoms): 2,543 to 5,725 s each on 4 vCPUs (AMD EPYC, Intel Xeon).", "r²SCAN relaxation in our DFT code, 128 runs (168 atoms): 115 to 1,198 s each on 16 vCPUs (AMD EPYC, Intel Xeon).", "HSE06 single point in our DFT code, 4 runs (168 atoms): 693 to 1,513 s each on 16 vCPUs (AMD EPYC, Intel Xeon)."]}